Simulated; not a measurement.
{"formula": "ZrV2Al5", "space_group": "I4/mmm", "property": "orbital make-up of the electronic states", "method": {"name": "r²SCAN, with Löwdin's projections of the states", "program": "our DFT code", "known_error": "In our tests on 61 crystals, our DFT code and VASP agreed within 0.05 eV on a centre and 1 point on a share nine times in ten, but another choice of orbitals often changes a share by 10 to 60% of itself, and typically moves a centre by 0.1 eV, or by 0.3 for an early metal's d and 0.7 for a metal's p."}, "notes": ["Our DFT code projects the states on free atoms' orbitals, made orthogonal by Löwdin's method, and our own script averages over energy, so counts and shares are approximate.", "A shell's centre is the mean energy of the middle 80% of its filled states, over all its element's atoms, and its marks are the means around their 10% and 90% points. Its count includes its share of the bonds, so a formally empty shell has one too.", "Energies are from the Fermi level, and states are counted down to −17 eV. A shell may have gaps between its marks, so its centre is a mean and needn't be a level. Weight in a distant band can pull a mark far out, and the centre too.", "Densities of states are of both spins, and are converged to about 5%, except beside narrow peaks and in dips. Those at the Fermi level are averaged over about 0.1 eV, so beside a steep edge they take in its tail.", "The rest of the states lies in shells that aren't named, such as most elements' outer s, or in no orbital, as between the atoms. Most metals' empty p shells aren't projected on, so their neighbours' counts and shares take in part of that weight."], "caution": "The crystal's structure or ground state is in some doubt; see the notes after the results.", "structure": {"cell": {"a": 3.931, "c": 16.265}, "sites": [["Zr", "2a", 0, 0, 0], ["V", "4e", 0, 0, 0.2458], ["Al", "2b", 0, 0, 0.5], ["Al", "8g", 0, 0.5, 0.1336]], "relaxed_in": "r²SCAN", "starting_structure": "a calculated one from the Alexandria database"}, "values": {"filled_shells": {"Zr 4d": {"electrons_per_atom": 3.5, "centre_eV": -2.41, "lower_mark_eV": -5.6, "upper_mark_eV": -0.6}, "V 3d": {"electrons_per_atom": 4.0, "centre_eV": -1.73, "lower_mark_eV": -3.9, "upper_mark_eV": -0.4}, "Al 3p": {"electrons_per_atom": 2.2, "centre_eV": -3.59, "lower_mark_eV": -7.5, "upper_mark_eV": -1.2}}, "states_at_the_fermi_level_per_eV_per_atom": 0.57, "mean_states_per_eV_per_atom_in_ranges_from_the_fermi_level": {"−1.5 to 0 eV": 0.54, "−0.3 to 0 eV": 0.49, "0 to 0.3 eV": 0.41, "0 to 1.5 eV": 0.73}, "shares_at_the_fermi_level_percent": {"V 3d": 53, "Al 3p": 22, "Zr 4d": 16, "the rest": 9}, "states_at_the_fermi_level_per_eV_per_atom_of_its_element": {"Zr 4d": 0.73, "V 3d": 1.21, "Al 3p": 0.2}}, "ground_state": {"method": "r²SCAN", "program": "our DFT code", "energy_above_hull_meV_per_atom": 51, "magnetic_order": "antiferromagnetic"}, "notes_on_the_results": {"notes": ["Within 1.5 eV of the Fermi level the density of states, per eV and atom and averaged over about 0.1 eV, is highest (1.13) at +1.40 eV. Within 1.5 eV of the Fermi level it is lowest (0.37) at +0.30 eV.", "The remaining notes are on the crystal's structure and ground state.", "Only some starts reach its moments, and DFT often gives such a metal moments that the real one lacks, so this one's may not be real."]}, "run_times": {"this_property": ["Our DFT code, r²SCAN single point with density of states (8 atoms, 9×9×9 k-mesh, 17×17×17 k-mesh for the density of states, spin-polarised): 57 s on 16 vCPUs (AMD EPYC)."]}}